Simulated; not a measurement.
{"series": "The antiphase boundary on (1 1 0) in zinc-blende InP, by biaxial strain", "what_changes": "the biaxial strain", "about": "These values are gathered from the members' own records, and the series may have further members that aren't given here. A pair of members is compared in the methods that have both. The methods disagree on it if two put it in opposite orders, each by more than any stated margin, and it's otherwise too close to tell if one is within that margin. Signs are counted likewise. A percentage is null where the mean size is within the margin. Agreement between methods doesn't show that they're right.", "quantities": [{"quantity": "the fault's energy, in mJ/m²", "methods_and_checks": [{"for": ["−2% of biaxial strain", "+2% of biaxial strain"], "about": "r²SCAN relaxed a member in the DFT code, with plane waves and PAW, and any other functional is a single point on that structure, scaled to its own volume but for HSE06 and TASK. The strain lies in the fault's plane, and the crystal is free along the normal. Boundaries of this sort haven't been checked against measurements. The effect of strain or of carriers hasn't been checked against measurements."}, {"for": ["none"], "about": "r²SCAN relaxed a member in the DFT code, with plane waves and PAW, and any other functional is a single point on that structure, scaled to its own volume but for HSE06 and TASK. Boundaries of this sort haven't been checked against measurements."}], "members": [{"member": "−2% of biaxial strain", "r2SCAN": 501.0, "HSE06": 498.0, "PBEsol": 409.0, "LDA": 401.0}, {"member": "none", "r2SCAN": 474.0, "HSE06": 469.0, "PBEsol": 387.0, "LDA": 381.0}, {"member": "+2% of biaxial strain", "r2SCAN": 443.0, "HSE06": 437.0, "PBEsol": 360.0, "LDA": 357.0}], "agreement": {"margin": 2.0, "all methods": {"on_each_member's_sign": {"agree": 3, "disagree": 0}, "on_each_pair's_order": {"agree": 3, "disagree": 0}}, "HSE06 against r2SCAN": {"on_each_member's_sign": {"agree": 3, "disagree": 0}, "on_each_pair's_order": {"agree": 3, "disagree": 0}, "mean_difference": -4.67, "mean_absolute_difference_as_percent_of_the_mean_size": 1.0, "mean_absolute_difference_in_changes_between_members_as_percent_of_their_mean_size": 5.2}, "PBEsol against r2SCAN": {"on_each_member's_sign": {"agree": 3, "disagree": 0}, "on_each_pair's_order": {"agree": 3, "disagree": 0}, "mean_difference": -87.3, "mean_absolute_difference_as_percent_of_the_mean_size": 18.5, "mean_absolute_difference_in_changes_between_members_as_percent_of_their_mean_size": 15.5}, "LDA against r2SCAN": {"on_each_member's_sign": {"agree": 3, "disagree": 0}, "on_each_pair's_order": {"agree": 3, "disagree": 0}, "mean_difference": -93.0, "mean_absolute_difference_as_percent_of_the_mean_size": 19.7, "mean_absolute_difference_in_changes_between_members_as_percent_of_their_mean_size": 24.1}}}, {"quantity": "the narrowing of the gap in the repeated cell, in eV", "methods_and_checks": [{"for": ["−2% of biaxial strain", "+2% of biaxial strain"], "about": "Repeating the fault confines an edge that it doesn't bind, which lessens a narrowing or makes it negative. A lone fault has no such part. r²SCAN relaxed a member in the DFT code, with plane waves and PAW, and any other functional is a single point on that structure, scaled to its own volume but for HSE06 and TASK. Against 12 measured falls of an exciton's energy at stacking faults, HSE06's narrowing had a median error of 23% (0.03 eV). It was within 15% for six of seven faults in 4H-SiC and 78% too large for the (4,1) fault, and 31 to 52% too small in GaN, ZnO and GaAs. Other boundaries' levels weren't checked. Cells half as long again moved five narrowings by 0.02 eV (14%) on average, and more than doubled 3C-SiC's, which is polar. The effect of strain or of carriers hasn't been checked against measurements."}, {"for": ["none"], "about": "Repeating the fault confines an edge that it doesn't bind, which lessens a narrowing or makes it negative. A lone fault has no such part. r²SCAN relaxed a member in the DFT code, with plane waves and PAW, and any other functional is a single point on that structure, scaled to its own volume but for HSE06 and TASK. Against 12 measured falls of an exciton's energy at stacking faults, HSE06's narrowing had a median error of 23% (0.03 eV). It was within 15% for six of seven faults in 4H-SiC and 78% too large for the (4,1) fault, and 31 to 52% too small in GaN, ZnO and GaAs. Other boundaries' levels weren't checked. Cells half as long again moved five narrowings by 0.02 eV (14%) on average, and more than doubled 3C-SiC's, which is polar."}], "members": [{"member": "−2% of biaxial strain", "HSE06": 0.308, "r2SCAN": 0.295, "TASK": 0.459}, {"member": "none", "HSE06": 0.422, "r2SCAN": 0.399, "TASK": 0.541}, {"member": "+2% of biaxial strain", "HSE06": 0.337, "r2SCAN": 0.305, "TASK": 0.43}], "agreement": {"margin": 0.01, "all methods": {"on_each_member's_sign": {"agree": 3, "disagree": 0}, "on_each_pair's_order": {"agree": 2, "disagree": 1}}, "r2SCAN against HSE06": {"on_each_member's_sign": {"agree": 3, "disagree": 0}, "on_each_pair's_order": {"agree": 2, "disagree": 0, "too_close_to_tell": 1}, "mean_difference": -0.0227, "mean_absolute_difference_as_percent_of_the_mean_size": 6.4, "mean_absolute_difference_in_changes_between_members_as_percent_of_their_mean_size": 16.7}, "TASK against HSE06": {"on_each_member's_sign": {"agree": 3, "disagree": 0}, "on_each_pair's_order": {"agree": 2, "disagree": 1}, "mean_difference": 0.121, "mean_absolute_difference_as_percent_of_the_mean_size": 34.0, "mean_absolute_difference_in_changes_between_members_as_percent_of_their_mean_size": 50.9}}}]}